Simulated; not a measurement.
{"formula": "ScHf3Fe4", "space_group": "R-3m", "property": "Bader charges", "method": {"name": "r²SCAN, with Bader's analysis of the density", "program": "our DFT code", "known_error": "In our tests on over 100 crystals, our DFT code's and VASP's mean charges of an element differed by 0.01 e in the median, and by about 0.3 e at most, in perchlorates, where our DFT code's match a calculation with all the electrons."}, "notes": ["Sites are numbered by element in the order of the structure's list, and are given only where an element's atoms differ by 0.05 e or more.", "A Bader charge is not an oxidation state: in a salt it's usually smaller, and in an alloy it also counts how the atoms share the space.", "Our own script averages the atoms' charges, and gives any maximum of the density on a bond between two like atoms of a non-metal or metalloid to those atoms.", "Electrons between the atoms, as in an electride, count as an atom's unless the density has a maximum there.", "The values leave out spin–orbit coupling.", "The remaining notes are on the crystal's structure and ground state.", "r²SCAN puts the magnetic metals Cr, Fe and Co too low in energy beside many of their compounds, so one that has been made can seem unstable, most of all where that element is among its competing phases."], "values": {"mean_charges_e": {"Sc": 1.44, "Hf": 1.29, "Fe": -1.33}, "charges_of_unlike_sites_e": {"Fe1": -1.28, "Fe2": -1.37}, "mean_basin_volumes_Å3": {"Sc": 10.0, "Hf": 13.7, "Fe": 17.4}}, "structure": {"cell": {"a": 4.402, "c": 21.557}, "sites": [["Sc", "3a", 0, 0, 0], ["Hf", "3b", 0, 0, 0.5], ["Hf", "6c", 0, 0, 0.2513], ["Fe", "6c", 0, 0, 0.1263], ["Fe", "6c", 0, 0, 0.3763]], "relaxed_in": "r²SCAN", "starting_structure": "a calculated one from the Alexandria database"}, "ground_state": {"method": "r²SCAN", "program": "our DFT code", "energy_above_hull_meV_per_atom": 120, "magnetic_order": "none"}, "run_times": {"this_property": ["Our DFT code, r²SCAN single point with Bader charges (8 atoms, 864 k-points): 34 s on 4 vCPUs (AMD EPYC)."]}}